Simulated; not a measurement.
{"formula": "CuZn3", "space_group": "P6_3/mmc", "property": "optical response and colour of a metal", "method": {"name": "r²SCAN", "program": "dft", "known_error": "In our tests on 21 metals, its reflectance near 633 nm missed the measured one by 4 percentage points in the median, but by 19 to 28 in copper, TiN and AuAl₂, and in an earlier test by 38 in VN."}, "notes": ["The spectrum is that of independent particles, without local fields or spin–orbit coupling. The free electrons' damping isn't calculated, but taken as 0.1 eV. The transitions between bands are smeared by 0.1 eV, and their lifetimes, which would smooth peaks and dips, are left out.", "A reflectance is a flat surface's at normal incidence, and the colour is that of its mirror reflection in daylight. They and ε are means over polarisations. The film is free-standing and has that mean ε, and the sunlight is AM1.5G. The sphere is far smaller than the wavelength, and a value for a range is a mean over photon energy. The dip is the lowest clear local minimum from 390 to 750 nm, and its place is only rough.", "r²SCAN puts the filled d bands of Cu too high, so any transitions from them begin too low, in a true metal by some tenths of an eV.", "The lowest plasmon is taken as the first energy at which ε₁ rises through zero with an ε₂ under 2, or under 5 if that zero is sharp. The strongest peak of energy loss can lie far higher. Over 8 eV ε₁ often grazes zero, so the plasmon can be many eV wide, and another zero could have counted. Its energy hasn't been tested against measurement."], "values": {"unscreened_plasma_energy_of_free_electrons_eV": 9.28, "least_unscreened_plasma_energy_over_polarisations_eV": 9.12, "polarisation_of_plasmon_and_onset": "none, as they are those of the mean ε", "lowest_plasmon_eV": 12.69, "interband_onset_eV": null, "reflectance_percent": {"450 nm": 67, "550 nm": 59, "633 nm": 39, "650 nm": 33}, "permittivity_at_633_nm": {"ε1": 6.2, "ε2": 12}, "dip_in_reflectance": {"wavelength_nm": 660, "reflectance_percent": 30}, "interband_ε2": {"0.5 eV": 6.5, "0.75 eV": 2.1, "1 eV": 1.1, "1.25 eV": 1.8, "1.5 eV": 4.1, "2 eV": 14, "3 eV": 21, "5 eV": 4.2}, "colour_CIELAB": {"L*": 80, "a*": -7, "b*": -10, "C*": 12}, "sunlight_absorbed_by_an_opaque_piece_percent": 24, "daylight_through_a_10_nm_film_percent": 17, "width_of_hyperbolic_range_eV": 0.0, "absorption_of_a_small_sphere_in_water_um2_per_um3": {"400 to 700 nm": 12, "700 to 1350 nm": 3.1}, "mean_interband_ε2_from_800_to_2500_nm": 2.5}, "structure": {"cell": {"a": 5.34, "c": 4.251}, "sites": [["Cu", "2c", "1/3", "2/3", 0.25], ["Zn", "6h", 0.8307, 0.6614, 0.25]], "relaxed_in": "r²SCAN", "starting_structure": "a calculated one from the Materials Project"}, "ground_state": {"method": "r²SCAN", "program": "dft", "energy_above_hull_meV_per_atom": 0, "magnetic_order": "none"}, "notes_on_the_results": {"notes": ["The free electrons' plasma energy is 9.28 eV (9.4 across c and 9.1 along c). The mean ε₁ first rises through zero at 1.86 eV, but with an ε₂ of 7.8 that is too damped to count as a plasmon. The lowest zero that is sharp, or has little loss, is the plasmon at 12.69 eV. By axis, the lowest plasmons are: 1.86 eV across c and none under 8 eV (a zero at 1.88 eV is too damped) along c.", "Up to 8 eV, the mean ε₂ of the transitions between bands has a local peak of 29 at 2.4 eV. It is already over 1 at 0.3 eV, the lowest energy that is looked at, so no onset is given. A clear window, in which it stays under 1 just above the plasmon, is looked for only where the plasmon lies under 5 eV.", "At 633 nm, by axis, ε is 8.1 + 8.2i across c and 2.4 + 20i along c. Depending on the polarisation, it reflects 33% across c and 52% along c, a contrast of 18 points by the unrounded values.", "Between 0.5 and 5 eV, a small sphere of it in water absorbs with its most prominent peak at 1.81 eV, where its cross-section for each volume is 54 μm² per μm³ and ε is −3.8 + 2.5i for the polarisation that absorbs most. By 5 eV that cross-section has risen further, to 103. The sphere's plasmon needs ε₁ near −3.5 and a small ε₂.", "From 2.17 eV to 2.36 eV, ε₁ is negative for one polarisation and positive for another. But to count as hyperbolic it has to be larger in size than ε₂ in both, and no such range is 0.05 eV wide. Within that stretch it comes nearest at 2.28 eV, where ε is 3.3 + 29i across c and −3.4 + 29i along c."]}, "run_times": {"this_property": ["r²SCAN single point with independent-particle optics (8 atoms, 640 k-points, 34 empty bands): 16 min on 4 vCPUs (AMD EPYC)."]}}